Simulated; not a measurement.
{"formula": "Mg2AlTaN4", "space_group": "Pmn2_1", "property": "Seebeck coefficient against doping and temperature", "of": {"carriers": "holes"}, "method": {"name": "Boltzmann equation at a constant relaxation time, on HSE06's bands with spin–orbit coupling, as our own script fitted them to its levels and r²SCAN's", "program": "The DFT code and BoltzTraP2 26.3.1", "known_error": "In our only tests with gaps over 1 eV in r²SCAN, on three oxides and TiCoSb, whose gaps reach 2.2 eV, it fell short of all 14 measured coefficients, typically by a third."}, "notes": ["BoltzTraP2 interpolated the bands from 235 k-points that symmetry leaves distinct, and misses further points near the edges by about 1 meV.", "Each mass is that of one parabolic band with as many holes and the same conductivity or Seebeck coefficient.", "The values without an axis are for grains of all orientations side by side.", "While one sign of carrier conducts, the coefficient depends on how the relaxation time changes with energy, and not on its length. The second set of values has scattering in proportion to the density of states, which in doped crystals missed measurements by more, nearly always falling short, and sometimes had the wrong sign.", "Doping only moves the Fermi level in the static crystal's bands, which is crude at 10²¹ per cm³. Phonon drag and polarons are left out, and whether the crystal can be so doped or so heated isn't calculated.", "The remaining notes are on the crystal's structure and ground state.", "The gap in r²SCAN is typically 20 to 30% too narrow, by our tests."], "caution": "Some of these results are doubtful; see the notes after them.", "structure": {"cell": {"a": 6.572, "b": 5.822, "c": 5.156}, "sites": [["Mg", "4b", 0.2498, 0.1669, 0], ["Al", "2a", 0, 0.3327, 0.4915], ["Ta", "2a", 0, 0.6586, 0.9934], ["N", "2a", 0, 0.3492, 0.1252], ["N", "2a", 0, 0.6388, 0.6194], ["N", "4b", 0.2466, 0.1827, 0.589]], "relaxed_in": "r²SCAN", "starting_structure": "a calculated one from the Alexandria database"}, "values": {"net_doping_per_cm3": [1e+18, 1e+19, 1e+20, 1e+21], "seebeck_coefficient_microvolt_per_K": {"300 K": [620, 424, 241, 114], "600 K": [756, 558, 363, 187], "900 K": [816, 617, 420, 229]}, "seebeck_coefficient_with_scattering_by_density_of_states_microvolt_per_K": {"300 K": [518, 322, 148, 12], "600 K": [646, 448, 254, 88], "900 K": [722, 524, 327, 146]}, "seebeck_coefficient_by_axis_microvolt_per_K": {"a": {"300 K": [605, 409, 225, 102], "600 K": [750, 552, 358, 189], "900 K": [819, 621, 424, 236]}, "b": {"300 K": [632, 436, 252, 122], "600 K": [768, 570, 375, 196], "900 K": [822, 623, 426, 233]}, "c": {"300 K": [624, 428, 246, 115], "600 K": [753, 555, 359, 179], "900 K": [809, 611, 413, 222]}}, "conductivity_over_relaxation_time_1e18_per_ohm_m_s": {"300 K": [0.017, 0.17, 1.6, 13], "600 K": [0.012, 0.12, 1.2, 10], "900 K": [0.009, 0.09, 0.89, 8.2]}, "conductivity_over_relaxation_time_by_axis_1e18_per_ohm_m_s": {"a": {"300 K": [0.017, 0.17, 1.5, 10], "600 K": [0.01, 0.1, 1.0, 8.5], "900 K": [0.0079, 0.079, 0.78, 7.2]}, "b": {"300 K": [0.013, 0.13, 1.2, 11], "600 K": [0.0097, 0.097, 0.96, 8.7], "900 K": [0.0077, 0.077, 0.77, 7.2]}, "c": {"300 K": [0.022, 0.22, 2.1, 17], "600 K": [0.015, 0.15, 1.5, 13], "900 K": [0.011, 0.11, 1.1, 10]}}, "fermi_level_below_the_valence_band_top_eV": {"300 K": [-0.11, -0.05, 0.01, 0.11], "600 K": [-0.31, -0.19, -0.07, 0.06], "900 K": [-0.54, -0.36, -0.18, 0.01]}, "conductivity_mass_in_electron_masses": {"300 K": [1.7, 1.7, 1.7, 2.2], "600 K": [2.4, 2.4, 2.4, 2.8], "900 K": [3.1, 3.1, 3.2, 3.4]}, "seebeck_mass_in_electron_masses": {"300 K": [2.7, 2.7, 2.9, 4.2], "600 K": [3.8, 3.8, 3.9, 4.3], "900 K": [4.0, 4.0, 4.1, 4.1]}, "highest_power_factor_over_relaxation_time_1e10_W_per_m_K2_s": {"300 K": 16, "600 K": 35, "900 K": 43}, "doping_at_that_power_factor_per_cm3": {"300 K": 1e+21, "600 K": 1e+21, "900 K": 1e+21}, "seebeck_coefficient_at_that_power_factor_microvolt_per_K": {"300 K": 114, "600 K": 187, "900 K": 229}, "gap_of_these_bands_eV": 4.59}, "ground_state": {"method": "r²SCAN", "program": "dft", "energy_above_hull_meV_per_atom": 54, "magnetic_order": "none"}, "notes_on_the_results": {"notes": ["The bands are r²SCAN's, corrected by a fit to HSE06's own levels at 40 k-points. Near the edges the fit misses a point that is left out of it by about 8 meV, on average.", "The bands have a gap of 4.59 eV, against a gap of 3.86 eV in r²SCAN with spin–orbit coupling.", "Within 0.3 eV of their top, the valence bands have maxima at a point near k = (0, 0, 0.44) (2 valleys), at the zone-boundary point k = (0, 0, 0.5) (one valley, in one spin–orbit branch, 0.02 eV lower), at a point near k = (0.5, 0.25, 0.38) (2 valleys, 0.11 eV lower), at the zone-boundary point k = (0.5, 0, 0.5) (one valley, 0.14 eV lower) and further off at other points. Here k is in the reciprocal axes of the conventional cell. Valleys with a barrier of under 15 meV between them count as one. Where the coupling parts the spins, a valley that is named for a point may lie beside it.", "The highest power factor is sought among the dopings of 10¹⁷ to 10²¹ per cm³ that give the coefficient the carriers' own sign, and leave the Fermi level within 0.5 eV of the gap. At 300, 600 and 900 K it is still rising at one of those limits."]}, "run_times": {"this_property": ["r²SCAN+SOC single point with band energies, 7 runs (16 atoms, 48 k-points): from 7 s (bands at 10 k-points) to 49 s (bands at 82 k-points) on 16 vCPUs, summing to 3.2 min.", "Gaussian-process model of a hybrid's correction to the bands, 3 runs: 1 to 3 s each on 4 vCPUs (AMD EPYC), summing to 6 s.", "HSE06+SOC single point with band energies, 2 runs (16 atoms, 24 k-points, light settings): 1.7 min (bands at 12 k-points) and 7.3 min (bands at 18 k-points) on 16 vCPUs.", "BoltzTraP2, band interpolation and Boltzmann transport (16 atoms, 28 bands, 235 irreducible k-points): 7 s on 4 vCPUs (AMD EPYC).", "BoltzTraP2, band interpolation and search for valleys (16 atoms, 28 bands, 235 irreducible k-points): 3 s on 4 vCPUs (AMD EPYC).", "Together these used 3.3 vCPU-hours."]}}